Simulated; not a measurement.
{"formula": "BaAg2GaS4", "space_group": "I222", "property": "optical response and colour of a metal", "method": {"name": "r²SCAN", "program": "dft", "known_error": "In our tests on 21 metals, its reflectance near 633 nm missed the measured one by 4 percentage points in the median, but by 19 to 28 in copper, TiN and AuAl₂, and in an earlier test by 38 in VN."}, "notes": ["The spectrum is that of independent particles, without local fields or spin–orbit coupling. The free electrons' damping isn't calculated, but taken as 0.1 eV. The transitions between bands are smeared by 0.1 eV, and their lifetimes, which would smooth peaks and dips, are left out.", "A reflectance is a flat surface's at normal incidence, and the colour is that of its mirror reflection in daylight. They and ε are means over polarisations. The film is free-standing and has that mean ε, and the sunlight is AM1.5G. The sphere is far smaller than the wavelength, and a value for a range is a mean over photon energy. The dip is the lowest clear local minimum from 390 to 750 nm, and its place is only rough.", "r²SCAN puts the filled d bands of Ag too high, so any transitions from them begin too low, in a true metal by some tenths of an eV.", "The lowest plasmon is taken as the first energy at which ε₁ rises through zero with an ε₂ under 2, or under 5 if that zero is sharp. The strongest peak of energy loss can lie far higher. Over 8 eV ε₁ often grazes zero, so the plasmon can be many eV wide, and another zero could have counted. Its energy hasn't been tested against measurement."], "values": {"unscreened_plasma_energy_of_free_electrons_eV": 1.96, "least_unscreened_plasma_energy_over_polarisations_eV": 1.75, "polarisation_of_plasmon_and_onset": "along a", "lowest_plasmon_eV": 14.16, "interband_onset_eV": null, "reflectance_percent": {"450 nm": 18, "550 nm": 13, "633 nm": 15, "650 nm": 15}, "permittivity_at_633_nm": {"ε1": 4.1, "ε2": 2.0}, "dip_in_reflectance": {"wavelength_nm": 540, "reflectance_percent": 13}, "interband_ε2": {"0.5 eV": 13, "0.75 eV": 8.3, "1 eV": 4.1, "1.25 eV": 2.7, "1.5 eV": 2.5, "2 eV": 1.9, "3 eV": 1.0, "5 eV": 7.3}, "colour_CIELAB": {"L*": 44, "a*": 6, "b*": -8, "C*": 10}, "sunlight_absorbed_by_an_opaque_piece_percent": 79, "daylight_through_a_10_nm_film_percent": 83, "width_of_hyperbolic_range_eV": 0.0, "absorption_of_a_small_sphere_in_water_um2_per_um3": {"400 to 700 nm": 4.5, "700 to 1350 nm": 8.9}, "mean_interband_ε2_from_800_to_2500_nm": 5.5}, "structure": {"cell": {"a": 6.754, "b": 6.916, "c": 7.875}, "sites": [["Ag", "4i", 0, 0, 0.2958], ["Ba", "2b", 0.5, 0, 0], ["Ga", "2d", 0, 0.5, 0], ["S", "8k", 0.1959, 0.3065, 0.164]], "relaxed_in": "r²SCAN", "starting_structure": "a calculated one from the Alexandria database"}, "ground_state": {"method": "r²SCAN", "program": "dft", "energy_above_hull_meV_per_atom": 7, "magnetic_order": "none"}, "notes_on_the_results": {"notes": ["The free electrons' plasma energy is 1.96 eV (2.1 along a, 2.0 along b and 1.8 along c). The plasmon is given for light polarised along a, where the crystal conducts best. That polarisation's ε₁ first rises through zero at 0.95 eV, but with an ε₂ of 3.2 that is too damped to count as a plasmon. With such a loss a zero counts only if its width is under a fifth of its energy, and this one's width is 0.24 eV, which depends on the assumed damping. The lowest zero that is sharp, or has little loss, is the plasmon at 14.16 eV. By axis, the lowest plasmons are: none under 8 eV (a zero at 0.95 eV is too damped) along a, none under 8 eV (a zero at 0.45 eV is too damped) along b and 0.88 eV along c.", "Up to 8 eV, the mean ε₂ of the transitions between bands has local peaks of 13 at 0.5 eV, 7.7 at 5.1 eV and 8.1 at 6.2 eV. For light polarised along a, the ε₂ of the transitions between bands is already over 1 at 0.3 eV, the lowest energy that is looked at, so no onset is given. But it falls under 1 higher up. Counting only energies below 5 eV, it stays there longest from 2.41 eV, and that stretch ends at 2.97 eV. A clear window, in which it stays under 1 just above the plasmon, is looked for only where the plasmon lies under 5 eV.", "At 633 nm, depending on the polarisation, it reflects 18% along a, 11% along b and 15% along c, a contrast of 7 points.", "Between 0.5 and 5 eV, a small sphere of it in water absorbs with its most prominent peak at 0.85 eV, where its cross-section for each volume is 14 μm² per μm³ and ε is −3.1 + 4.0i for the polarisation that absorbs most. By 5 eV that cross-section has risen further, to 26. The sphere's plasmon needs ε₁ near −3.5 and a small ε₂.", "From 0.88 eV to 1.21 eV, ε₁ is negative for one polarisation and positive for another, and that is the widest of several such stretches. But to count as hyperbolic it has to be larger in size than ε₂ in both, and no such range is 0.05 eV wide. Within that stretch it comes nearest at 1.04 eV, where ε is 1.8 + 3.5i along a, −3.6 + 7.2i along b and 1.8 + 1.2i along c."]}, "run_times": {"this_property": ["r²SCAN single point with independent-particle optics (8 atoms, 7×7×7 k-mesh, 100 bands, k·p interpolation between the k-points): 94 s on 4 vCPUs (AMD EPYC)."]}}